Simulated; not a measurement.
{"formula": "CaAl2SiO6", "space_group": "P2/c", "property": "band gap", "method": {"name": "HSE06, without phonons or spin–orbit coupling, but for the values that name the coupling", "program": "dft"}, "values": {"band_gap_eV": 6.6, "gap_type": "direct", "valence_top_at": "Γ", "conduction_bottom_at": "Γ", "least_direct_gap_eV": 6.6, "band_gap_with_spin_orbit_eV": 6.61}, "structure": {"cell": {"a": 5.275, "b": 8.659, "c": 9.599, "beta": 105.65}, "sites": [["Ca", "2e", 0, 0.0575, 0.25], ["Ca", "2f", 0.5, 0.4356, 0.25], ["Al", "2e", 0, 0.6611, 0.25], ["Al", "2f", 0.5, 0.8443, 0.25], ["Al", "4g", 0.3231, 0.1529, 0.0341], ["Si", "4g", 0.1745, 0.3475, 0.4576], ["O", "4g", 0.1185, 0.2759, 0.1046], ["O", "4g", 0.1949, 0.4872, 0.8825], ["O", "4g", 0.2323, 0.1776, 0.8464], ["O", "4g", 0.2638, 0.342, 0.6356], ["O", "4g", 0.303, 0.0212, 0.6164], ["O", "4g", 0.3665, 0.2356, 0.3938]], "relaxed_in": "r²SCAN", "starting_structure": "a calculated one from the Open Quantum Materials Database"}, "ground_state": {"method": "r²SCAN", "program": "dft", "energy_above_hull_meV_per_atom": 21, "band_gap_eV": 5.57, "magnetic_order": "none"}, "notes_on_the_results": {"notes": ["The gap with spin–orbit coupling is HSE06's, plus the 0.01 eV that the coupling adds to the gap in r²SCAN on this structure."], "on_the_method": {"known_error": "In our tests on 19 crystals other than halides to which it gave over 6 eV, HSE06 missed the measured gap, mostly an edge of absorption, by 0.65 eV on average, and was usually too narrow."}}, "run_times": {"this_property": ["HSE06 single point with band energies (40 atoms, 16 k-points, bands at 4 k-points): 30 s on 16 vCPUs (Intel Xeon).", "r²SCAN+SOC single point with band energies (40 atoms, 24 k-points, with a search for the band edges over many further k-points): 30 s on 16 vCPUs (AMD EPYC).", "Together these used 16 vCPU-minutes.", "Of these, the runs added for a study of the band edges with spin–orbit coupling (methods run: r²SCAN+SOC) used 8.0 vCPU-minutes.", "A calculation may also rest on runs that weren't added for it."]}}